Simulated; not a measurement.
{"formula": "SrPdAl", "space_group": "Pnma", "property": "relaxed structure and formation energy", "method": {"name": "r²SCAN", "program": "dft", "known_error": "On alloys and other crystals with few anions or none in our tests, it missed measured formation enthalpies by 0.05 eV per atom and volumes by 1.5% on average. Its competing phases and elements may have used any of our builds. Put on one zero, their energies agreed within 0.13 meV per atom in nine of ten, but about one magnetic run in fifty ended in another state."}, "notes": ["A learned potential took the relaxation's first steps, and DFT finished it. No distortion of lower symmetry was looked for, except any that an order of spins or orbitals brings, so the crystal may be unstable against one.", "The hull is built from a list of measured and predicted phases of these elements, in the same method. Most of those were relaxed by a learned potential and then loosely by DFT, which in a few left the potential's cell as it was.", "In our tests the cohesive energies of 22 transition metals missed by 0.4 eV per atom on average, and a compound carries its elements' errors in proportion.", "The states at the Fermi level are averaged over about 0.1 eV.", "The formation energy is relative to fcc Sr (ferromagnetic in r²SCAN, unlike the real metal; the moments lower that metal by about 8 meV per Sr atom), fcc Pd (ferromagnetic in r²SCAN, unlike the real metal; the moments lower that metal by about 10 meV per Pd atom) and fcc Al."], "structure": {"cell": {"a": 7.474, "b": 4.305, "c": 8.608}, "sites": [["Sr", "4c", 0.0322, 0.25, 0.179], ["Pd", "4c", 0.2922, 0.25, 0.8932], ["Al", "4c", 0.1308, 0.25, 0.5516]], "relaxed_in": "r²SCAN", "before_relaxation": {"source": "a calculated one from the Alexandria database", "space_group": "Pnma", "cell": {"a": 7.446, "b": 4.436, "c": 8.437}, "sites": [["Sr", "4c", 0.0275, 0.25, 0.1794], ["Pd", "4c", 0.2939, 0.25, 0.8911], ["Al", "4c", 0.1365, 0.25, 0.5559]]}}, "values": {"formation_energy_eV_per_atom": -0.636, "energy_above_hull_meV_per_atom": 43, "cohesive_energy_eV_per_atom": 3.8, "band_gap_eV": 0.0, "states_at_fermi_level_per_eV_per_atom": 0.46, "unenhanced_sommerfeld_coefficient_mJ_per_K2_per_mol_of_atoms": 1.09, "density_g_per_cm3": 5.3, "volume_Å3_per_atom": 23.08, "magnetic_order": "none", "dimensions_of_bonding": 3, "is_polar": false, "nearest_neighbours_Å": {"Pd–Al": 2.58, "Sr–Pd": 3.12}, "neighbours": {"Sr": "5 Pd (2 at 3.12, 1 at 3.13 and 2 at 3.30 Å), 6 Al at 3.29 to 3.60 Å and 2 Sr at 3.79 Å", "Pd": "4 Al (1 at 2.58, 2 at 2.61 and 1 at 3.18 Å) and 5 Sr (2 at 3.12, 1 at 3.13 and 2 at 3.30 Å)", "Al": "4 Pd (1 at 2.58, 2 at 2.61 and 1 at 3.18 Å), 2 Al at 3.04 Å and 6 Sr at 3.29 to 3.60 Å"}, "lowest_mixture_of_other_formulas": [{"formula": "Sr2Pd2Al", "space_group": "C2/c", "share_of_atoms": 0.556, "formation_energy_eV_per_atom": -0.692, "structure_is_by_analogy": true}, {"formula": "SrPdAl2", "space_group": "Cmcm", "share_of_atoms": 0.444, "formation_energy_eV_per_atom": -0.665, "structure_is_by_analogy": true}], "energy_above_that_mixture_meV_per_atom": 43}, "notes_on_the_results": {"notes": ["Another structure of this formula, one built by analogy with a form of CaPdAl, in space group Pbcm, lies 30 meV per atom below the crystal. That structure has a formation energy of −0.667 eV per atom and 23.1 Å³ per atom, and is listed with 12 atoms in its primitive cell. On its own mesh of k-points, that structure's gap is zero in r²SCAN.", "The Sr₂Pd₂Al in the mixture lies 5 meV per atom below a measured form, which is in space group Fdd2 (COD 1561386).", "No lower state came from starting with parallel spins."]}, "run_times": {"relaxation_and_ground_state": ["The learned potential PET-MAD, first guess at the structure, which DFT may not use (12 atoms): 15 s on 4 vCPUs (Intel Xeon).", "r²SCAN single point, 4 runs (12 atoms): from 6 s (108 k-points, light settings) to 19 s (108 k-points, spin-polarised, light settings) on 4 vCPUs (AMD EPYC), summing to 60 s.", "r²SCAN single point (12 atoms, 320 k-points): 8 s on 16 vCPUs (AMD EPYC).", "r²SCAN relaxation (12 atoms, 144 k-points, 6 steps): 14 s on 16 vCPUs (AMD EPYC).", "r²SCAN single point with band energies (12 atoms, 168 k-points, bands at 170 k-points): 10 s on 16 vCPUs (AMD EPYC).", "Together these used 14 vCPU-minutes."]}}